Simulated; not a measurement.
{"formula": "BiOBr", "space_group": "P4/nmm", "property": "relaxed structure and ground state", "method": {"name": "r²SCAN+D4", "program": "dft", "in_general": "The crystal is relaxed with density functional theory in a plane-wave PAW code, using r²SCAN+D4, with spin. That is r²SCAN, a meta-GGA functional, with the D4 correction for dispersion forces. DFT starts from a learned potential's guess (PET-MAD or PET-OMat) where that lies near the starting structure, and from the starting structure too where the guess goes far. A few collinear magnetic orders are tried wherever a moment survives, and the relaxation keeps the starting symmetry unless such an order lowers it. All this is at 0 K, for perfectly ordered crystals, without zero-point energy, spin–orbit coupling or a Hubbard U. D4 adds an attraction between pairs of atoms, whose strength goes by their elements, their numbers of neighbours and their estimated charges, and a term for triples. For many elements the pairs' strength can change abruptly with the number of neighbours, which put steps of up to 40 meV per atom in the energies of their measured crystals as we scaled the cells. Such steps turned up with Be, Na, Mg, K, Ca, Cr, Mn, Fe, Co, Ni, Rb, Sr, Tc, Ru, Pd, In, Sn, Cs, Ba, Eu, Re, Os, Tl and Pb, though seldom with some of them. Smaller ones, of up to about 7 meV per atom, also turned up with some of the other elements, most often Mo and W.", "caveats": ["Spin–orbit coupling, which is left out, may narrow this gap. In our tests on 266 insulators with bismuth, pooled over methods from PBE and r²SCAN to hybrids and G₀W₀, it took 0.45 eV off the gap in the median, and up to 1.7."]}, "values": {"volume_Å3_per_atom": 21.18, "density_g_per_cm3": 7.97, "formation_energy_eV_per_atom": -1.278, "band_gap_eV": 2.58, "least_direct_gap_eV": 2.8, "magnetic_order": "none"}, "structure": {"origin_choice": 2, "cell": {"a": 3.919, "c": 8.274}, "sites": [["Bi", "2c", 0.25, 0.25, 0.1506], ["O", "2a", 0.75, 0.25, 0], ["Br", "2c", 0.25, 0.25, 0.6607]], "relaxed_in": "r²SCAN+D4", "starting_structure": "a measured one from the Crystallography Open Database", "before_relaxation": {"space_group": "P4/nmm", "origin_choice": 2, "cell": {"a": 3.916, "c": 8.077}, "sites": [["Bi", "2c", 0.25, 0.25, 0.154], ["O", "2a", 0.75, 0.25, 0], ["Br", "2c", 0.25, 0.25, 0.653]]}}, "measured": ["Measured at an unlisted temperature: a = 3.916 Å and c = 8.077 Å (Wyckoff, Crystal Structures, volume 1, 1963; COD 9009161). The relaxed volume is 2.6% larger. In the measured cell, the relaxed fractional coordinates put every atom within 0.07 Å of its measured place."], "notes_on_the_results": {"notes": ["Relaxed BiOBr: space group P4/nmm, 6 atoms in the primitive cell, 21.18 Å³ per atom, 7.97 g/cm³", "Neighbours: Bi has 4 O at 2.32 Å and 4 Br at 3.18 Å [BiO₄Br₄ square antiprism]. O has 4 Bi at 2.32 Å. Br has 4 Bi at 3.18 Å. The shortest Bi–Bi distance is 3.73 Å.", "The strongest bonds, judged by their lengths, form layers, and the shortest contact between those is Br–Br at 3.84 Å.", "Formation energy: −1.278 eV per atom, from rhombohedral Bi (space group R-3m), O₂ molecules and solid Br₂ (space group Cmce).", "Magnetism: no moments survive from a start with parallel spins.", "Band gap (r²SCAN+D4): 2.58 eV, indirect, from a point near k = (0.39, 0, 0.5) to Z. The least direct gap is 2.80 eV, at Z. Spin–orbit coupling, which is left out, may narrow this gap. In our tests on 266 insulators with bismuth, pooled over methods from PBE and r²SCAN to hybrids and G₀W₀, it took 0.45 eV off the gap in the median, and up to 1.7. Here k is in the reciprocal axes of the conventional cell."]}, "run_times": {"this_calculation": ["r²SCAN+D4 single point (6 atoms, 64 k-points, spin-polarised): 7 s on 4 vCPUs (AMD EPYC).", "r²SCAN+D4 relaxation, 2 runs (6 atoms): 11 s (294 k-points, 4 steps) and 24 s (64 k-points, 6 steps) on 4 vCPUs.", "r²SCAN+D4 single point with band energies, 2 runs (6 atoms, 64 k-points): 2 s (bands at 17 k-points) and 9 s (bands at 71 k-points) on 4 vCPUs.", "Together these used 3.5 vCPU-minutes."]}}